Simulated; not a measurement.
{"formula": "Na4BeCl6", "space_group": "Cc", "property": "band gap", "method": {"name": "HSE06, without phonons or spin–orbit coupling, but for the values that name the coupling", "program": "dft"}, "values": {"band_gap_eV": 6.53, "gap_type": "direct", "valence_top_at": "Γ", "conduction_bottom_at": "Γ", "least_direct_gap_eV": 6.53, "band_gap_with_spin_orbit_eV": 6.52}, "structure": {"cell": {"a": 12.739, "b": 6.978, "c": 13.106, "beta": 112.2}, "sites": [["Na", "4a", 0, 0.1265, 0], ["Na", "4a", 0.1211, 0.301, 0.3387], ["Na", "4a", 0.2869, 0.338, 0.6899], ["Na", "4a", 0.3435, 0.1315, 0.0036], ["Be", "4a", 0.0525, 0.2427, 0.7437], ["Cl", "4a", 0.0773, 0.4763, 0.6583], ["Cl", "4a", 0.1314, 0.3032, 0.9078], ["Cl", "4a", 0.1327, 0.0166, 0.707], ["Cl", "4a", 0.3097, 0.2377, 0.5065], ["Cl", "4a", 0.3852, 0.2934, 0.2024], ["Cl", "4a", 0.4464, 0.2967, 0.8881]], "relaxed_in": "r²SCAN+rVV10", "starting_structure": "a calculated one from the Alexandria database"}, "ground_state": {"method": "r²SCAN+rVV10", "program": "dft", "energy_above_hull_meV_per_atom": 60, "band_gap_eV": 5.77, "magnetic_order": "none"}, "notes_on_the_results": {"notes": ["The gap with spin–orbit coupling is HSE06's, less the 0.01 eV that the coupling takes from the gap in r²SCAN on this structure."], "on_the_method": {"known_error": "In our tests on 19 halides to which it gave over 6 eV, HSE06 was 2 eV narrower than the measured gap on average."}}, "run_times": {"this_property": ["HSE06 single point with band energies (22 atoms, 15 k-points, bands at 5 k-points): 32 s on 16 vCPUs (Intel Xeon).", "r²SCAN single point (22 atoms, 24 k-points): 28 s on 4 vCPUs (Intel Xeon).", "r²SCAN single point (22 atoms, 81 k-points): 22 s on 16 vCPUs (Intel Xeon).", "r²SCAN single point with band energies (22 atoms, 24 k-points, bands at 54 k-points): 26 s on 16 vCPUs (Intel Xeon).", "r²SCAN single point with band energies (22 atoms, 24 k-points, bands at 5 k-points): 35 s on 4 vCPUs (Intel Xeon).", "r²SCAN+SOC single point with band energies (22 atoms, 24 k-points, with a search for the band edges over many further k-points): 2.8 min on 16 vCPUs (Intel Xeon).", "Together these used 70 vCPU-minutes.", "Of these, the runs added for a study of the band edges with spin–orbit coupling (methods run: r²SCAN, r²SCAN+SOC) used 61 vCPU-minutes.", "A calculation may also rest on runs that weren't added for it."]}}